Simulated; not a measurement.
{"formula": "Cs2CaMnBr6", "space_group": "P-3m1", "property": "magnetic ground state among collinear orders", "method": {"name": "r²SCAN+U+rVV10 (U = 1.7 eV on Mn)", "program": "dft", "known_error": "On oxides and halides with a U in our tests, it told rightly whether a magnet has a net moment or is an antiferromagnet in 158 of 184, missed measured ordered moments by 0.3 μB on average, and gave an order to 10 of 11 that really have none. Its competing phases and elements may have used any of our builds. Put on one zero, their energies agreed within 0.13 meV per atom in nine of ten, but about one magnetic run in fifty ended in another state."}, "notes": ["The moments are spins alone, and a site's is that within a sphere whose radius is about 0.4 of its atom's shortest bond.", "In our tests on five chlorides and bromides, the gap in r²SCAN with a U was up to 1.5 eV too narrow."], "caution": "Some of these results are doubtful; see the notes after them.", "structure": {"cell": {"a": 7.641, "c": 6.744}, "sites": [["Cs", "2d", "1/3", "2/3", 0.262], ["Ca", "1a", 0, 0, 0], ["Mn", "1b", 0, 0, 0.5], ["Br", "6i", 0.1665, 0.8335, 0.7337]], "relaxed_in": "r²SCAN+U+rVV10 (U = 1.7 eV on Mn)", "starting_structure": "a calculated one from the Alexandria database"}, "values": {"magnetic_order": "antiferromagnetic", "kind_of_order_is_decided_in_this_method": true, "net_moment_μB_per_formula_unit": 0.0, "site_moments_μB": {"Mn": [4.56, -4.56]}, "list_of_orders": [{"order": "the ground state's order (spins opposed in all of the Mn–Mn pairs at 6.74 Å and 2/3 at 7.64 Å)", "energy_meV_per_magnetic_atom": -1.2}, {"order": "spins opposed in none of the Mn–Mn pairs at 6.74 Å and 2/3 at 7.64 Å", "energy_meV_per_magnetic_atom": -0.9}, {"order": "spins opposed in all of the Mn–Mn pairs at 6.74 Å and none at 7.64 Å", "energy_meV_per_magnetic_atom": -0.4}, {"order": "parallel spins", "energy_meV_per_magnetic_atom": 0}]}, "ground_state": {"method": "r²SCAN+U+rVV10", "program": "dft", "energy_above_hull_meV_per_atom": 16}, "notes_on_the_results": {"notes": ["By their coarse meshes of k-points, the list's energies can be several meV off.", "Spins are opposed in all of the Mn–Mn pairs at 6.74 Å and in 2/3 at 7.64 Å. The spins form alternating (011) layers, 4.7 Å apart. With its spins parallel, the net moment is 5.00 μB per formula unit, which counts the spin outside the spheres too.", "This is the lowest state found from four collinear starts. The list's distances and energies, per Mn, are from rougher runs with fewer k-points, on the structure relaxed from parallel spins. With the full k-points, and relaxed only where that promised a gain, this state lies 1.2 meV per Mn below parallel spins. Relaxing this order promised next to no gain, so its structure is the one to which the parallel start relaxed."]}}